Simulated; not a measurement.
{"formula": "CaIrSn2", "space_group": "Cmcm", "property": "plasma frequency and Fermi velocity", "method": {"name": "r²SCAN", "program": "The DFT code and BoltzTraP2 26.3.1", "known_error": "In our tests on 28 metals, its plasma frequencies missed the measured ones by 13% in the median and were mostly too high, most of all in the magnets Fe and FeSn, at 1.7 and 2.6 times the measured."}, "notes": ["BoltzTraP2 interpolated the bands from 1313 irreducible k-points. The sums over the Fermi surface are at 300 K, without spin–orbit coupling. The plasma frequency is Drude's, unscreened. All electrons are taken to have one mean free path λ, which isn't calculated. Correlations that make electrons heavier are left out."], "structure": {"cell": {"a": 4.325, "b": 10.876, "c": 7.566}, "sites": [["Ca", "4c", 0, 0.0673, 0.25], ["Ir", "4c", 0, 0.7884, 0.25], ["Sn", "8f", 0, 0.3549, 0.0467]], "relaxed_in": "r²SCAN", "starting_structure": "a calculated one from the Materials Project"}, "values": {"plasma_frequency_eV": 4.02, "rms_fermi_velocity_1e5_m_per_s": 6.34, "resistivity_times_mean_free_path_1e-16_ohm_m2": 20.5, "lowest_plasma_frequency_eV": 3.29, "highest_plasma_frequency_eV": 4.68, "resistivity_times_mean_free_path_along_best_axis_1e-16_ohm_m2": 15.5, "resistivity_times_mean_free_path_along_worst_axis_1e-16_ohm_m2": 30.1}, "ground_state": {"method": "r²SCAN", "program": "dft", "energy_above_hull_meV_per_atom": 0, "magnetic_order": "none"}, "notes_on_the_results": {"notes": ["The plasma frequency is 4.68 eV along a, 3.97 along c and 3.29 along b, with a root mean square of 4.02.", "The resistivity times λ is 15.5 × 10⁻¹⁶ Ω m² along a, 20.6 along c and 30.1 along b, with a harmonic mean of 20.5."]}, "run_times": {"this_property": ["r²SCAN single point with band energies (8 atoms, 240 k-points, bands at 90 k-points): 11 s on 4 vCPUs (AMD EPYC).", "r²SCAN single point with band energies, 6 runs (8 atoms, 240 k-points): from 8 s (bands at 320 k-points) to 50 s (bands at 1,313 k-points) on 16 vCPUs, summing to 2.1 min.", "BoltzTraP2, band interpolation and Boltzmann transport, 4 runs (8 atoms, 5 bands): from 6 s (505 irreducible k-points) to 10 s (1,313 irreducible k-points) on 4 vCPUs (AMD EPYC), summing to 30 s.", "Together these used 36 vCPU-minutes."]}}